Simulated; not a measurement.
{"series": "BOH* → OH* + B*, on the clean faces of conductors", "what_changes": "the face", "about": "These values are gathered from the members' own records, and the series may have further members that aren't given here. A pair of members is compared in the methods that have both. The methods disagree on it if two put it in opposite orders, each by more than any stated margin, and it's otherwise too close to tell if one is within that margin. Signs are counted likewise. A percentage is null where the mean size is within the margin. Agreement between methods doesn't show that they're right.", "quantities": [{"quantity": "the reaction's energy, in eV", "methods_and_checks": ["Plane-wave PAW DFT. rev-vdW-DF2 made the structures and vibrations, from starts that learned potentials proposed, and r²SCAN+rVV10, optB88-vdW and RPBE are single points on those structures. optB88-vdW is close kin to rev-vdW-DF2, so their agreement shows little, and RPBE has no dispersion, so it binds large fragments too weakly. A star marks what is adsorbed. Each fragment is alone in its cell on a clean face, where a film that grows is crowded and rough. Energies are electronic, with no zero-point energy unless they say so. Against 9 binding energies of H, O and small molecules on Ru, Rh and Ir, derived from measurements, the mean absolute error was 0.33 eV (29% of the mean size) in rev-vdW-DF2, 0.49 (43%) in r²SCAN+rVV10, 0.33 (29%) in optB88-vdW and 0.29 (25%) in RPBE. In rev-vdW-DF2, all of them were too strong. RPBE's error is mostly that of NH₃ and two alkanes, which it binds too weakly or not at all. In rev-vdW-DF2, 7 differences between them of over 0.2 eV (0.61 on average) were 25% off, and 100% had the right sign. So rev-vdW-DF2 missed our pass mark (0.2 eV and 25%, with differences under 50% off and 85% right in sign). Trends between faces are barely tested. No measured case had a halogen, a precursor or a large ligand, or was on Mo or a compound."], "members": [{"member": "Mo(110)", "rev-vdW-DF2": 0.03, "r²SCAN+rVV10": -0.14, "optB88-vdW": 0.03, "RPBE": 0.3}, {"member": "Mo(111)", "rev-vdW-DF2": -0.01, "r²SCAN+rVV10": -0.14, "optB88-vdW": -0.04, "RPBE": -0.06}, {"member": "Mo(321)", "rev-vdW-DF2": -0.31, "r²SCAN+rVV10": -0.43, "optB88-vdW": -0.33, "RPBE": -0.34}, {"member": "Ru(0001)", "rev-vdW-DF2": 1.02, "r²SCAN+rVV10": 0.88, "optB88-vdW": 1.05, "RPBE": 1.32}, {"member": "W(110)", "rev-vdW-DF2": 0.09, "r²SCAN+rVV10": -0.12, "optB88-vdW": 0.12, "RPBE": 0.38}], "agreement": {"margin": 0.05, "all methods but RPBE": {"on_each_member's_sign": {"agree": 2, "disagree": 1, "too_close_to_tell": 2}, "on_each_pair's_order": {"agree": 7, "disagree": 0, "too_close_to_tell": 3}}, "all methods": {"on_each_member's_sign": {"agree": 2, "disagree": 2, "too_close_to_tell": 1}, "on_each_pair's_order": {"agree": 7, "disagree": 0, "too_close_to_tell": 3}}, "r²SCAN+rVV10 against rev-vdW-DF2": {"on_each_member's_sign": {"agree": 2, "disagree": 1, "too_close_to_tell": 2}, "on_each_pair's_order": {"agree": 7, "disagree": 0, "too_close_to_tell": 3}, "mean_difference": -0.154, "mean_absolute_difference_as_percent_of_the_mean_size": 52.7, "mean_absolute_difference_in_changes_between_members_as_percent_of_their_mean_size": 8.0}, "optB88-vdW against rev-vdW-DF2": {"on_each_member's_sign": {"agree": 3, "disagree": 0, "too_close_to_tell": 2}, "on_each_pair's_order": {"agree": 9, "disagree": 0, "too_close_to_tell": 1}, "mean_difference": 0.002, "mean_absolute_difference_as_percent_of_the_mean_size": 7.5, "mean_absolute_difference_in_changes_between_members_as_percent_of_their_mean_size": 6.2}, "RPBE against rev-vdW-DF2": {"on_each_member's_sign": {"agree": 3, "disagree": 0, "too_close_to_tell": 2}, "on_each_pair's_order": {"agree": 9, "disagree": 0, "too_close_to_tell": 1}, "mean_difference": 0.156, "mean_absolute_difference_as_percent_of_the_mean_size": 64.4, "mean_absolute_difference_in_changes_between_members_as_percent_of_their_mean_size": 37.0}}}, {"quantity": "the barrier, as the rise from the reactants to the highest of them, the top and the products, in eV", "methods_and_checks": ["Plane-wave PAW DFT. rev-vdW-DF2 made the structures and vibrations, from starts that learned potentials proposed, and r²SCAN+rVV10, optB88-vdW and RPBE are single points on those structures. optB88-vdW is close kin to rev-vdW-DF2, so their agreement shows little, and RPBE has no dispersion, so it binds large fragments too weakly. A star marks what is adsorbed. Each fragment is alone in its cell on a clean face, where a film that grows is crowded and rough. Energies are electronic, with no zero-point energy unless they say so. Against 15 barriers of small molecules on Ru, Rh, Ir and NiAl, derived from measurements (three are those of functionals that match molecular beams, one of them RPBE), the mean absolute error was 0.41 eV (46% of the mean size) in rev-vdW-DF2, 0.50 (55%) in r²SCAN+rVV10, 0.35 (39%) in optB88-vdW and 0.16 (18%) in RPBE. On average rev-vdW-DF2 put the 7 from the gas 0.56 eV (77%) too low, the 5 splittings on the surface 0.29 eV (31%) too low and the 3 recombinations 0.28 eV (22%) too high. In rev-vdW-DF2, 29 differences between them of over 0.2 eV (0.87 on average) were 58% off, and 86% had the right sign. So rev-vdW-DF2 missed our pass mark (0.2 eV and 25%, with differences under 50% off and 85% right in sign). RPBE met it. Trends between faces are barely tested. No measured case had a halogen, a precursor or a large ligand, or was on Mo or a silicide."], "members": [{"member": "Mo(110)", "rev-vdW-DF2": 1.37, "r²SCAN+rVV10": 1.34, "optB88-vdW": 1.39, "RPBE": 1.63}, {"member": "Mo(111)", "rev-vdW-DF2": 0.66, "r²SCAN+rVV10": 0.6, "optB88-vdW": 0.66, "RPBE": 0.75}, {"member": "Mo(321)", "rev-vdW-DF2": 0.65, "r²SCAN+rVV10": 0.63, "optB88-vdW": 0.64, "RPBE": 0.69}, {"member": "Ru(0001)", "rev-vdW-DF2": 1.85, "r²SCAN+rVV10": 1.84, "optB88-vdW": 1.88, "RPBE": 2.09}, {"member": "W(110)", "rev-vdW-DF2": 1.23, "r²SCAN+rVV10": 1.23, "optB88-vdW": 1.24, "RPBE": 1.34}], "agreement": {"margin": 0.05, "all methods but RPBE": {"on_each_member's_sign": {"agree": 5, "disagree": 0}, "on_each_pair's_order": {"agree": 9, "disagree": 0, "too_close_to_tell": 1}}, "all methods": {"on_each_member's_sign": {"agree": 5, "disagree": 0}, "on_each_pair's_order": {"agree": 9, "disagree": 0, "too_close_to_tell": 1}}, "r²SCAN+rVV10 against rev-vdW-DF2": {"on_each_member's_sign": {"agree": 5, "disagree": 0}, "on_each_pair's_order": {"agree": 9, "disagree": 0, "too_close_to_tell": 1}, "mean_difference": -0.024, "mean_absolute_difference_as_percent_of_the_mean_size": 2.1, "mean_absolute_difference_in_changes_between_members_as_percent_of_their_mean_size": 4.5}, "optB88-vdW against rev-vdW-DF2": {"on_each_member's_sign": {"agree": 5, "disagree": 0}, "on_each_pair's_order": {"agree": 9, "disagree": 0, "too_close_to_tell": 1}, "mean_difference": 0.01, "mean_absolute_difference_as_percent_of_the_mean_size": 1.2, "mean_absolute_difference_in_changes_between_members_as_percent_of_their_mean_size": 3.2}, "RPBE against rev-vdW-DF2": {"on_each_member's_sign": {"agree": 5, "disagree": 0}, "on_each_pair's_order": {"agree": 9, "disagree": 0, "too_close_to_tell": 1}, "mean_difference": 0.148, "mean_absolute_difference_as_percent_of_the_mean_size": 12.8, "mean_absolute_difference_in_changes_between_members_as_percent_of_their_mean_size": 19.0}}}]}